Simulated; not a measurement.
{"formula": "AgAsTeO6", "space_group": "P-31c", "property": "point defect", "of": {"defect": "O vacancy"}, "method": {"name": "r²SCAN supercell at one k-point, searched from several starting structures in PBEsol, corrected for its size, and set against HSE06's band edges", "program": "VASP 6.6.1, with our DFT code for the band edges and the permittivity, and pydefect 0.10.1 for the correction", "known_error": "Seven anion vacancies' levels were 0.6 eV from measured ones on average; formation energies were 0.5 eV off for Schottky and Frenkel pairs, nearly all in halides, and a like calculation of neutral oxygen vacancies was 0.8 eV off."}, "notes": ["Charges from +2 to 0 were calculated, in a supercell of 72 atoms whose images lie 10.0 Å apart. There, at one mean-value k-point, away from Γ, VASP relaxed five defect structures with PBEsol, and then, with r²SCAN, the best at each charge that the defect held. A relaxation stops, often at its first step in the second functional, once it is predicted to gain under 4 meV more in the first or 8 meV in the second, and that gain is counted. One that runs out of steps may have up to 50 meV left. The size correction (after Kumagai and Oba) uses a static permittivity of 6.1 to 10.9 by axis.", "The remaining notes are on the crystal's structure and ground state.", "r²SCAN puts Cu's and Ag's filled d levels too high, so such a compound's gap is typically 0.8 to 1.5 eV too narrow, and can close."], "caution": "Some of these results are doubtful; see the notes after them.", "structure": {"cell": {"a": 5.023, "c": 10.606}, "sites": [["Ag", "2b", 0, 0, 0], ["As", "2c", "1/3", "2/3", 0.25], ["Te", "2d", "2/3", "1/3", 0.25], ["O", "12i", 0.0135, 0.3848, 0.1504]], "relaxed_in": "r²SCAN", "starting_structure": "a calculated one from the Alexandria database"}, "values": {"host_band_gap_eV": 2.11, "stable_charges": [0], "further_charges_may_be_stable": true, "transition_levels": [], "formation_energy_with_fermi_level_at_valence_band_top_eV": {"0": 1.44}, "formation_energy_with_fermi_level_in_mid_gap_eV": 1.44, "growth_for_these_energies": {"chemical_potentials_from_elements_at_0_K_eV": {"O": -0.76}, "in_equilibrium_with": ["solid Ag₃AsO₄ from the Materials Project", "solid As₂Te₃O₁₁ from the Materials Project"]}}, "ground_state": {"method": "r²SCAN", "program": "our DFT code", "energy_above_hull_meV_per_atom": 0, "magnetic_order": "none"}, "notes_on_the_results": {"notes": ["Aligned by the mean electrostatic potential, HSE06's valence-band top lies 0.94 eV below r²SCAN's, and its conduction-band bottom 0.41 eV above r²SCAN's, whose gap is 0.76 eV with the supercell's settings. These values leave out spin–orbit coupling, which narrows the ground state's gap by 0.05 eV. Unless it is said below, a deep level stays put while those edges move, so its depth changes by that edge's shift.", "The defect is neutral at every Fermi level, with no level in the gap.", "At a charge of 0, its nearest As (at first 1.85 Å away) moves about 0.5 Å outwards, and its nearest Te (at first 1.94 Å away) moves about 0.25 Å inwards.", "By these energies the crystal can't form from O₂ at 1000 K and 1 bar (−1.10 eV for O), so the growth that needs the least of that gas is taken, whether or not it is the best.", "No run was made at a negative charge, since the search stops where PBEsol shows no level of the defect's own for more electrons, so such a state isn't ruled out."]}, "run_times": {"this_property": ["Our DFT code, r²SCAN single point (18 atoms, 48 k-points): 11 s on 4 vCPUs (Intel Xeon).", "Our DFT code, HSE06 single point with band energies (18 atoms, 75 k-points, bands at 3 k-points): 97 s on 16 vCPUs (Intel Xeon).", "Our DFT code, r²SCAN single point with band energies (18 atoms, 108 k-points, bands at 4 k-points): 17 s on 4 vCPUs (Intel Xeon).", "Our DFT code, r²SCAN DFPT Γ-point phonons, permittivity and Born charges with their ground state (18 atoms, 108 k-points, further k-points of its own for the field's response): 1.8 min on 16 vCPUs (Intel Xeon).", "pydefect, finite-size charge corrections, 3 runs: 3 s each on 4 vCPUs (AMD EPYC), summing to 9 s.", "Its runs, timed or not, include those on the perfect crystal, and any on an element, but not those behind its hull of competing phases."]}}